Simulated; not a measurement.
{"formula": "CePdAs", "space_group": "P6_3/mmc", "property": "band gap", "method": {"name": "HSE06, without phonons or spin–orbit coupling", "program": "dft", "known_error": "In our tests HSE06 closed several narrow gaps, of up to 0.3 eV, and an optical one of 0.75 eV. A zero can also be false where the real crystal has a lower symmetry."}, "notes": ["The run keeps the crystal's symmetry, so it could miss a gap that needs orbitals or charges to order.", "The remaining notes are on the crystal's structure and ground state.", "r²SCAN leaves the 4f electron of trivalent Ce at the Fermi level, which can make an insulator a metal. A partly filled 4f shell has several states in r²SCAN, and a calculation can end in one that is up to 0.1 eV per atom above the lowest.", "r²SCAN can give a metal moments that are too large, or that the real one lacks, and can choose the wrong order."], "caution": "The crystal's structure or ground state is in some doubt; see the notes after the results.", "structure": {"cell": {"a": 4.382, "c": 7.859}, "sites": [["Ce", "2a", 0, 0, 0], ["Pd", "2c", "1/3", "2/3", 0.25], ["As", "2d", "1/3", "2/3", 0.75]], "relaxed_in": "r²SCAN", "starting_structure": "a calculated one from the Materials Project"}, "values": {"band_gap_eV": 0.0}, "ground_state": {"method": "r²SCAN", "program": "dft", "energy_above_hull_meV_per_atom": 0, "band_gap_eV": 0.0, "magnetic_order": "ferromagnetic", "kind_of_order_is_decided_in_this_method": false}, "notes_on_the_results": {"notes": ["The valence and conduction bands overlap, by at least 0.27 eV.", "Neither spin has a gap at the Fermi level in HSE06.", "The remaining notes are on the crystal's structure and ground state.", "Learned potentials relaxed some other structures of this formula and put them higher, and DFT didn't calculate them, so one may still be lower.", "The magnetic order is undecided, since the lowest states are too close to rank with confidence.", "The ground state's bands, in r²SCAN, touch or overlap only slightly, and that functional can close a real gap."]}, "run_times": {"this_property": ["HSE06 single point with band energies, 2 runs (6 atoms, 144 k-points, bands at 2 k-points, spin-polarised): 56 s to 3.0 min each on 16 vCPUs (AMD EPYC).", "PBEsol+U single point, 2 runs (6 atoms, 32 k-points, spin-polarised): 4 to 11 s each on 4 vCPUs.", "PBEsol+U search for the lowest filling of the orbitals (6 atoms, 32 k-points, spin-polarised, light settings): 12 s on 4 vCPUs (Intel Xeon 6975P-C).", "Together these used 65 vCPU-minutes."]}}